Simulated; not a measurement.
{"formula": "NdS2", "space_group": "P2_1/c", "property": "relaxed structure and formation energy", "method": {"name": "r²SCAN", "program": "our DFT code", "known_error": "On compounds of trivalent lanthanides with 4f in the core in our tests, it missed measured volumes by 1.5% and five formation enthalpies by 0.1 eV per atom on average. Its competing phases and elements may have used any of our builds. Put on one zero, their energies agreed within 0.13 meV per atom in nine of ten, but about one magnetic run in fifty ended in another state."}, "notes": ["A learned potential took the relaxation's first steps, and DFT finished it. No distortion of lower symmetry was looked for, except any that an order of spins or orbitals brings, so the crystal may be unstable against one.", "The hull is built from a list of measured and predicted phases of these elements, in the same method. Most of those were relaxed by a learned potential and then loosely by DFT, which in a few left the potential's cell as it was.", "A label such as S1 counts that element's sites, in the structure's order.", "The formation energy is relative to double hcp Nd and orthorhombic S₈.", "Nd is calculated as trivalent, with its 4f electrons held in the core, so their moment and levels are left out. Its PAW file is pslibrary's, regenerated with an added f projector that was set by agreement with VASP.", "Holding 4f in the core leaves false steps in formation energy from one lanthanide to the next. The energy above the hull mostly cancels these steps. A frozen 4f shell overstates the lanthanides' contraction. In our r²SCAN tests against measured cells, insulators' volumes were typically 2% too large with Pr or Nd and 1 to 2% too small with Dy to Tm, against 0.5% too large with Y, La or Lu."], "caution": "Some of these results are doubtful; see the notes after them.", "structure": {"cell": {"a": 8.13, "b": 4.052, "c": 8.074, "beta": 90.05}, "sites": [["Nd", "4e", 0.2244, 0.2099, 0.3704], ["S", "4e", 0.1328, 0.7383, 0.1255], ["S", "4e", 0.4973, 0.6545, 0.3928]], "relaxed_in": "r²SCAN", "before_relaxation": {"source": "a calculated one from the Materials Project", "space_group": "P2_1/c", "cell": {"a": 8.127, "b": 4.053, "c": 8.071, "beta": 90.05}, "sites": [["Nd", "4e", 0.2241, 0.2105, 0.3705], ["S", "4e", 0.1328, 0.7388, 0.1256], ["S", "4e", 0.4973, 0.6541, 0.3932]]}}, "values": {"formation_energy_eV_per_atom": -2.027, "energy_above_hull_meV_per_atom": 0, "band_gap_eV": 0.64, "gap_is_direct": false, "least_direct_gap_eV": 1.26, "density_g_per_cm3": 5.2, "volume_Å3_per_atom": 22.16, "magnetic_order_without_4f_moments": "none", "dimensions_of_bonding": 3, "is_polar": false, "nearest_neighbours_Å": {"S–S": 2.14, "Nd–S": 2.85}, "neighbours": {"Nd": "9 S at 2.85 to 3.17 Å", "S1": "5 Nd at 2.85 to 3.13 Å", "S2": "1 S at 2.14 Å and 4 Nd at 2.86 to 3.17 Å"}, "lowest_mixture_of_other_formulas": [{"formula": "Nd10S19", "space_group": "P4_2/n", "share_of_atoms": 0.967, "formation_energy_eV_per_atom": -2.095, "structure_is_from": "the Materials Project"}, {"formula": "S", "share_of_atoms": 0.033}], "energy_above_that_mixture_meV_per_atom": -1}, "measured": ["Measured on NdS2 (tetragonal): density 5.34 g/cm³.", "Measured on NdS2 (phase not stated): formation enthalpy -138.8 kcal/mol, or -2.006 eV/atom (298 K).", "Measured on NdS2 (phase not stated): formation enthalpy -138.8 kcal/mol (298 K).", "Measured on NdS2 (P4/nmm): volume 21.65 Å³/atom (diffraction)."], "notes_on_the_results": {"notes": ["With a gap as narrow as this crystal's, r²SCAN can put the wrong valley lowest, as it does in Ge.", "Through its 9 S, Nd shares faces with 4 Nd, edges with 8 Nd, and corners with 4 Nd.", "Another structure of this formula, one built by analogy with a form of CeS₂, in space group Pnma, lies 1 meV per atom above the crystal, which counts as a tie, and has nearly the same volume.", "The relaxed crystal is itself among the listed phases, one from the Materials Project, and the Materials Project or the COD lists a sample in its space group.", "No moments survive from a start with parallel spins.", "The band gap is indirect, from the zone-boundary point k = (0.5, 0.5, −0.5) to Γ. The least direct gap lies at Γ. Here k is in the reciprocal axes of the conventional cell.", "At its size, the gap in r²SCAN is typically 20 to 40% too narrow, by our tests, and can be under half the real one."]}, "run_times": {"relaxation_and_ground_state": ["Our DFT code, r²SCAN single point, 2 runs (12 atoms): 11 s (40 k-points, spin-polarised) and 26 s (168 k-points) on 4 vCPUs (AMD EPYC).", "Our DFT code, r²SCAN single point (12 atoms, 192 k-points): 7 s on 16 vCPUs (AMD EPYC).", "Our DFT code, r²SCAN relaxation (12 atoms, 72 k-points, 6 steps): 12 s on 16 vCPUs (AMD EPYC).", "Our DFT code, r²SCAN single point with band energies (12 atoms, 80 k-points, bands at 167 k-points): 7 s on 16 vCPUs (AMD EPYC).", "Our DFT code, r²SCAN single point with band energies, 3 runs (12 atoms, 80 k-points): from 11 s (bands at 10 k-points) to 13 s (bands at 11 k-points) on 4 vCPUs (AMD EPYC), summing to 36 s.", "Together these used 12 vCPU-minutes."]}}